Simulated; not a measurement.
{"formula": "MgCdGa4S8", "space_group": "P-4", "property": "spin–orbit splittings at the band edges", "method": {"name": "r²SCAN with spin–orbit coupling", "program": "dft", "known_error": "In our tests on 11 semiconductors with no atom heavier than tellurium, r²SCAN's split-off energies were typically 5% under the measured ones (in Carrier and Wei, arXiv:cond-mat/0403409), while its gaps are usually too narrow, and its spin splittings have had only one test against measurement (Sakano et al., arXiv:1205.3005)."}, "notes": ["The bands, and so the gap, were made self-consistent with spin–orbit coupling, with no atom moved.", "Coordinates of k are in the reciprocal axes of the conventional cell.", "The remaining notes are on the crystal's structure and ground state.", "The gap in r²SCAN is typically 20 to 30% too narrow, by our tests."], "structure": {"cell": {"a": 5.563, "c": 10.202}, "sites": [["Mg", "1a", 0, 0, 0], ["Cd", "1d", 0.5, 0.5, 0.5], ["Ga", "1b", 0, 0, 0.5], ["Ga", "1c", 0.5, 0.5, 0], ["Ga", "2g", 0, 0.5, 0.2482], ["S", "4h", 0.2288, 0.2326, 0.3635], ["S", "4h", 0.2603, 0.7323, 0.1307]], "relaxed_in": "r²SCAN", "starting_structure": "a calculated one, made by putting other elements into a structure from the Materials Project or the Crystallography Open Database and relaxing it with the learned potential PET-OMat"}, "values": {"r²SCAN_gap_without_the_coupling_eV": 2.98, "r²SCAN_gap_with_the_coupling_eV": 2.97, "valence_top_at": "near k = (0.02, 0, 0)", "conduction_bottom_at": "Γ", "valence_split_off_energy_eV": 0.077, "valence_spin_splitting_meV": 7, "valence_spin_splitting_coefficient_α_eV_Å": 0.15, "conduction_spin_splitting_meV": 0, "conduction_spin_splitting_coefficient_α_eV_Å": "under 0.05"}, "ground_state": {"method": "r²SCAN", "program": "dft", "energy_above_hull_meV_per_atom": 4, "magnetic_order": "none"}, "notes_on_the_results": {"notes": ["Without the coupling, the valence edge at Γ has three levels within 55 meV. With it, the second pair of levels there lies 43 meV lower than the first, and the third 109 meV lower. That fits one threefold level which the crystal field has split, with a split-off energy of 77 meV, though the levels' orbitals weren't examined.", "Without the coupling, the conduction edge isn't a threefold level that lies clear of the other bands, so it gets no split-off energy.", "Spins at the valence edge: the band's two branches lie 7.1 meV apart. The edge lies 0.023 Å⁻¹ from Γ, where time reversal makes them meet, and 1.6 meV higher than the band there. Near Γ they part by 2αk, with a linear coefficient α of 0.15 eV Å across [0 0 1] and next to nothing along it. The spins turn the opposite way to k as k goes round the point, in Dresselhaus's pattern. Their component along any one axis makes up at most 50% of their squared length, with each direction of k weighted by its splitting squared. Rashba's pattern makes up 0% of the spins' squared length, with the same weights.", "Spins at the conduction edge: the band's two branches lie within 1 meV of each other. Near Γ they have no splitting that is linear in k, or one with a coefficient under 0.05 eV Å."]}, "run_times": {"this_property": ["r²SCAN+SOC single point with band energies (14 atoms, 36 k-points, with a search for the band edges over many further k-points): 43 s on 16 vCPUs (Intel Xeon)."]}}